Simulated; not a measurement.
{"series": "dissociative adsorption, as the site changes (reaction: AsH₂C(CH₃)₃(g) → AsHC(CH₃)₃* + H*; crystal: Ge; face: (001)-2×1; cover of the other sites: none; site's atoms: Ge and Sn)", "what_changes": "the site", "about": "These values are gathered from the members' own records, and the series may have further members that aren't given here. A pair of members is compared in the methods that have both. The methods disagree on it if two put it in opposite orders, each by more than any stated margin, and it's otherwise too close to tell if one is within that margin. Signs are counted likewise. A percentage is null where the mean size is within the margin. Agreement between methods doesn't show that they're right.", "quantities": [{"quantity": "the barrier from the lowest earlier minimum on the surface to the saddle, in eV", "methods_and_checks": ["Plane-wave PAW DFT on slabs in the DFT code, with no zero-point terms. A learned potential proposed the structures, r²SCAN+rVV10 converged them, and any other method is a single point on those. This sort of step missed our check against measurements. Against 3 measured activation energies of hydrides' and HCl's sticking on Si(001) and Ge(001), with zero-point terms added and the lowest of our mechanisms for each, r²SCAN+rVV10 was off by 0.33 eV on average (98% of their mean size), and too low in each. On the same structures the error was 0.26 eV (77%) in HSE06-D3(BJ), 0.21 eV (62%) in rev-vdW-DF2, 0.19 eV (57%) in RPBE. An apparent activation energy of sticking is only a rough measure of the saddle's energy from the gas. RPBE has no dispersion term, so can put a state that dispersion binds, as it does a large adsorbed molecule, far too high. The methods' agreement is therefore also counted without it."], "members": [{"member": "at neighbouring atoms of two dimers in one row (bare Ge and bare Sn)", "note": "Its reaction energy is for the product in which AsHC(CH₃)₃ goes to the Sn atom and H to the Ge atom, and its other values are for a path on which AsHC(CH₃)₃ goes to the Ge atom and H to the Sn atom.", "r²SCAN+rVV10": 0.73, "HSE06-D3(BJ)": 0.9, "rev-vdW-DF2": 0.72, "RPBE": 0.71}, {"member": "at the two atoms of one dimer (bare Ge and bare Sn)", "note": "Its reaction energy is for the product in which AsHC(CH₃)₃ goes to the Sn atom and H to the Ge atom, and its other values are for a path on which AsHC(CH₃)₃ goes to the Ge atom and H to the Sn atom.", "r²SCAN+rVV10": 0.9, "HSE06-D3(BJ)": 1.07, "rev-vdW-DF2": 0.9, "RPBE": 0.89}], "agreement": {"margin": 0.03, "all methods but RPBE": {"on_each_member's_sign": {"agree": 2, "disagree": 0}, "on_each_pair's_order": {"agree": 1, "disagree": 0}}, "all methods": {"on_each_member's_sign": {"agree": 2, "disagree": 0}, "on_each_pair's_order": {"agree": 1, "disagree": 0}}, "HSE06-D3(BJ) against r²SCAN+rVV10": {"on_each_member's_sign": {"agree": 2, "disagree": 0}, "on_each_pair's_order": {"agree": 1, "disagree": 0}, "mean_difference": 0.17, "mean_absolute_difference_as_percent_of_the_mean_size": 20.9, "mean_absolute_difference_in_changes_between_members_as_percent_of_their_mean_size": 0.0}, "rev-vdW-DF2 against r²SCAN+rVV10": {"on_each_member's_sign": {"agree": 2, "disagree": 0}, "on_each_pair's_order": {"agree": 1, "disagree": 0}, "mean_difference": -0.005, "mean_absolute_difference_as_percent_of_the_mean_size": 0.6, "mean_absolute_difference_in_changes_between_members_as_percent_of_their_mean_size": 5.9}, "RPBE against r²SCAN+rVV10": {"on_each_member's_sign": {"agree": 2, "disagree": 0}, "on_each_pair's_order": {"agree": 1, "disagree": 0}, "mean_difference": -0.015, "mean_absolute_difference_as_percent_of_the_mean_size": 1.8, "mean_absolute_difference_in_changes_between_members_as_percent_of_their_mean_size": 5.9}}}, {"quantity": "the largest rise on the whole way from the reactants to the products, any desorption included, in eV", "methods_and_checks": ["Plane-wave PAW DFT on slabs in the DFT code, with no zero-point terms. A learned potential proposed the structures, r²SCAN+rVV10 converged them, and any other method is a single point on those. This sort of step missed our check against measurements. Against 3 measured activation energies of hydrides' and HCl's sticking on Si(001) and Ge(001), with zero-point terms added and the lowest of our mechanisms for each, r²SCAN+rVV10 was off by 0.33 eV on average (98% of their mean size), and too low in each. On the same structures the error was 0.26 eV (77%) in HSE06-D3(BJ), 0.21 eV (62%) in rev-vdW-DF2, 0.19 eV (57%) in RPBE. An apparent activation energy of sticking is only a rough measure of the saddle's energy from the gas. RPBE has no dispersion term, so can put a state that dispersion binds, as it does a large adsorbed molecule, far too high. The methods' agreement is therefore also counted without it."], "members": [{"member": "at neighbouring atoms of two dimers in one row (bare Ge and bare Sn)", "note": "Its reaction energy is for the product in which AsHC(CH₃)₃ goes to the Sn atom and H to the Ge atom, and its other values are for a path on which AsHC(CH₃)₃ goes to the Ge atom and H to the Sn atom.", "r²SCAN+rVV10": 0.73, "HSE06-D3(BJ)": 0.9, "rev-vdW-DF2": 0.72, "RPBE": 0.71}, {"member": "at the two atoms of one dimer (bare Ge and bare Sn)", "note": "Its reaction energy is for the product in which AsHC(CH₃)₃ goes to the Sn atom and H to the Ge atom, and its other values are for a path on which AsHC(CH₃)₃ goes to the Ge atom and H to the Sn atom.", "r²SCAN+rVV10": 0.9, "HSE06-D3(BJ)": 1.07, "rev-vdW-DF2": 0.9, "RPBE": 0.89}], "agreement": {"margin": 0.03, "all methods but RPBE": {"on_each_member's_sign": {"agree": 2, "disagree": 0}, "on_each_pair's_order": {"agree": 1, "disagree": 0}}, "all methods": {"on_each_member's_sign": {"agree": 2, "disagree": 0}, "on_each_pair's_order": {"agree": 1, "disagree": 0}}, "HSE06-D3(BJ) against r²SCAN+rVV10": {"on_each_member's_sign": {"agree": 2, "disagree": 0}, "on_each_pair's_order": {"agree": 1, "disagree": 0}, "mean_difference": 0.17, "mean_absolute_difference_as_percent_of_the_mean_size": 20.9, "mean_absolute_difference_in_changes_between_members_as_percent_of_their_mean_size": 0.0}, "rev-vdW-DF2 against r²SCAN+rVV10": {"on_each_member's_sign": {"agree": 2, "disagree": 0}, "on_each_pair's_order": {"agree": 1, "disagree": 0}, "mean_difference": -0.005, "mean_absolute_difference_as_percent_of_the_mean_size": 0.6, "mean_absolute_difference_in_changes_between_members_as_percent_of_their_mean_size": 5.9}, "RPBE against r²SCAN+rVV10": {"on_each_member's_sign": {"agree": 2, "disagree": 0}, "on_each_pair's_order": {"agree": 1, "disagree": 0}, "mean_difference": -0.015, "mean_absolute_difference_as_percent_of_the_mean_size": 1.8, "mean_absolute_difference_in_changes_between_members_as_percent_of_their_mean_size": 5.9}}}, {"quantity": "the saddle's energy from the gas, in eV", "methods_and_checks": ["Plane-wave PAW DFT on slabs in the DFT code, with no zero-point terms. A learned potential proposed the structures, r²SCAN+rVV10 converged them, and any other method is a single point on those. This sort of step missed our check against measurements. Against 3 measured activation energies of hydrides' and HCl's sticking on Si(001) and Ge(001), with zero-point terms added and the lowest of our mechanisms for each, r²SCAN+rVV10 was off by 0.33 eV on average (98% of their mean size), and too low in each. On the same structures the error was 0.26 eV (77%) in HSE06-D3(BJ), 0.21 eV (62%) in rev-vdW-DF2, 0.19 eV (57%) in RPBE. An apparent activation energy of sticking is only a rough measure of the saddle's energy from the gas. RPBE has no dispersion term, so can put a state that dispersion binds, as it does a large adsorbed molecule, far too high. The methods' agreement is therefore also counted without it."], "members": [{"member": "at neighbouring atoms of two dimers in one row (bare Ge and bare Sn)", "note": "Its reaction energy is for the product in which AsHC(CH₃)₃ goes to the Sn atom and H to the Ge atom, and its other values are for a path on which AsHC(CH₃)₃ goes to the Ge atom and H to the Sn atom.", "r²SCAN+rVV10": -0.52, "HSE06-D3(BJ)": -0.57, "rev-vdW-DF2": -0.27, "RPBE": 0.49}, {"member": "at the two atoms of one dimer (bare Ge and bare Sn)", "note": "Its reaction energy is for the product in which AsHC(CH₃)₃ goes to the Sn atom and H to the Ge atom, and its other values are for a path on which AsHC(CH₃)₃ goes to the Ge atom and H to the Sn atom.", "r²SCAN+rVV10": -0.46, "HSE06-D3(BJ)": -0.5, "rev-vdW-DF2": -0.18, "RPBE": 0.59}], "agreement": {"margin": 0.03, "all methods but RPBE": {"on_each_member's_sign": {"agree": 2, "disagree": 0}, "on_each_pair's_order": {"agree": 1, "disagree": 0}}, "all methods": {"on_each_member's_sign": {"agree": 0, "disagree": 2}, "on_each_pair's_order": {"agree": 1, "disagree": 0}}, "HSE06-D3(BJ) against r²SCAN+rVV10": {"on_each_member's_sign": {"agree": 2, "disagree": 0}, "on_each_pair's_order": {"agree": 1, "disagree": 0}, "mean_difference": -0.045, "mean_absolute_difference_as_percent_of_the_mean_size": 9.2, "mean_absolute_difference_in_changes_between_members_as_percent_of_their_mean_size": 16.7}, "rev-vdW-DF2 against r²SCAN+rVV10": {"on_each_member's_sign": {"agree": 2, "disagree": 0}, "on_each_pair's_order": {"agree": 1, "disagree": 0}, "mean_difference": 0.265, "mean_absolute_difference_as_percent_of_the_mean_size": 54.1, "mean_absolute_difference_in_changes_between_members_as_percent_of_their_mean_size": 50.0}, "RPBE against r²SCAN+rVV10": {"on_each_member's_sign": {"agree": 0, "disagree": 2}, "on_each_pair's_order": {"agree": 1, "disagree": 0}, "mean_difference": 1.03, "mean_absolute_difference_as_percent_of_the_mean_size": 210.2, "mean_absolute_difference_in_changes_between_members_as_percent_of_their_mean_size": 66.7}}}, {"quantity": "the adsorption energy, in eV", "methods_and_checks": ["Plane-wave PAW DFT on slabs in the DFT code, with no zero-point terms. A learned potential proposed the structures, r²SCAN+rVV10 converged them, and any other method is a single point on those. This sort of step missed our check against measurements. Against 3 measured activation energies of hydrides' and HCl's sticking on Si(001) and Ge(001), with zero-point terms added and the lowest of our mechanisms for each, r²SCAN+rVV10 was off by 0.33 eV on average (98% of their mean size), and too low in each. On the same structures the error was 0.26 eV (77%) in HSE06-D3(BJ), 0.21 eV (62%) in rev-vdW-DF2, 0.19 eV (57%) in RPBE. An apparent activation energy of sticking is only a rough measure of the saddle's energy from the gas. RPBE has no dispersion term, so can put a state that dispersion binds, as it does a large adsorbed molecule, far too high. The methods' agreement is therefore also counted without it."], "members": [{"member": "at neighbouring atoms of two dimers in one row (bare Ge and bare Sn)", "note": "Its reaction energy is for the product in which AsHC(CH₃)₃ goes to the Sn atom and H to the Ge atom, and its other values are for a path on which AsHC(CH₃)₃ goes to the Ge atom and H to the Sn atom.", "r²SCAN+rVV10": -1.26, "HSE06-D3(BJ)": -1.47, "rev-vdW-DF2": -1.0, "RPBE": -0.22}, {"member": "at the two atoms of one dimer (bare Ge and bare Sn)", "note": "Its reaction energy is for the product in which AsHC(CH₃)₃ goes to the Sn atom and H to the Ge atom, and its other values are for a path on which AsHC(CH₃)₃ goes to the Ge atom and H to the Sn atom.", "r²SCAN+rVV10": -1.36, "HSE06-D3(BJ)": -1.57, "rev-vdW-DF2": -1.07, "RPBE": -0.29}], "agreement": {"margin": 0.03, "all methods but RPBE": {"on_each_member's_sign": {"agree": 2, "disagree": 0}, "on_each_pair's_order": {"agree": 1, "disagree": 0}}, "all methods": {"on_each_member's_sign": {"agree": 2, "disagree": 0}, "on_each_pair's_order": {"agree": 1, "disagree": 0}}, "HSE06-D3(BJ) against r²SCAN+rVV10": {"on_each_member's_sign": {"agree": 2, "disagree": 0}, "on_each_pair's_order": {"agree": 1, "disagree": 0}, "mean_difference": -0.21, "mean_absolute_difference_as_percent_of_the_mean_size": 16.0, "mean_absolute_difference_in_changes_between_members_as_percent_of_their_mean_size": 0.0}, "rev-vdW-DF2 against r²SCAN+rVV10": {"on_each_member's_sign": {"agree": 2, "disagree": 0}, "on_each_pair's_order": {"agree": 1, "disagree": 0}, "mean_difference": 0.275, "mean_absolute_difference_as_percent_of_the_mean_size": 21.0, "mean_absolute_difference_in_changes_between_members_as_percent_of_their_mean_size": 30.0}, "RPBE against r²SCAN+rVV10": {"on_each_member's_sign": {"agree": 2, "disagree": 0}, "on_each_pair's_order": {"agree": 1, "disagree": 0}, "mean_difference": 1.06, "mean_absolute_difference_as_percent_of_the_mean_size": 80.5, "mean_absolute_difference_in_changes_between_members_as_percent_of_their_mean_size": 30.0}}}, {"quantity": "the reaction energy, in eV", "methods_and_checks": ["Plane-wave PAW DFT on slabs in the DFT code, with no zero-point terms. A learned potential proposed the structures, r²SCAN+rVV10 converged them, and any other method is a single point on those. This sort of step missed our check against measurements. Against 3 measured activation energies of hydrides' and HCl's sticking on Si(001) and Ge(001), with zero-point terms added and the lowest of our mechanisms for each, r²SCAN+rVV10 was off by 0.33 eV on average (98% of their mean size), and too low in each. On the same structures the error was 0.26 eV (77%) in HSE06-D3(BJ), 0.21 eV (62%) in rev-vdW-DF2, 0.19 eV (57%) in RPBE. An apparent activation energy of sticking is only a rough measure of the saddle's energy from the gas. RPBE has no dispersion term, so can put a state that dispersion binds, as it does a large adsorbed molecule, far too high. The methods' agreement is therefore also counted without it."], "members": [{"member": "at neighbouring atoms of two dimers in one row (bare Ge and bare Sn)", "note": "Its reaction energy is for the product in which AsHC(CH₃)₃ goes to the Sn atom and H to the Ge atom, and its other values are for a path on which AsHC(CH₃)₃ goes to the Ge atom and H to the Sn atom.", "r²SCAN+rVV10": -1.48, "HSE06-D3(BJ)": -1.57, "rev-vdW-DF2": -1.13, "RPBE": -0.39}, {"member": "at the two atoms of one dimer (bare Ge and bare Sn)", "note": "Its reaction energy is for the product in which AsHC(CH₃)₃ goes to the Sn atom and H to the Ge atom, and its other values are for a path on which AsHC(CH₃)₃ goes to the Ge atom and H to the Sn atom.", "r²SCAN+rVV10": -1.79, "HSE06-D3(BJ)": -1.91, "rev-vdW-DF2": -1.38, "RPBE": -0.53}], "agreement": {"margin": 0.03, "all methods but RPBE": {"on_each_member's_sign": {"agree": 2, "disagree": 0}, "on_each_pair's_order": {"agree": 1, "disagree": 0}}, "all methods": {"on_each_member's_sign": {"agree": 2, "disagree": 0}, "on_each_pair's_order": {"agree": 1, "disagree": 0}}, "HSE06-D3(BJ) against r²SCAN+rVV10": {"on_each_member's_sign": {"agree": 2, "disagree": 0}, "on_each_pair's_order": {"agree": 1, "disagree": 0}, "mean_difference": -0.105, "mean_absolute_difference_as_percent_of_the_mean_size": 6.4, "mean_absolute_difference_in_changes_between_members_as_percent_of_their_mean_size": 9.7}, "rev-vdW-DF2 against r²SCAN+rVV10": {"on_each_member's_sign": {"agree": 2, "disagree": 0}, "on_each_pair's_order": {"agree": 1, "disagree": 0}, "mean_difference": 0.38, "mean_absolute_difference_as_percent_of_the_mean_size": 23.2, "mean_absolute_difference_in_changes_between_members_as_percent_of_their_mean_size": 19.4}, "RPBE against r²SCAN+rVV10": {"on_each_member's_sign": {"agree": 2, "disagree": 0}, "on_each_pair's_order": {"agree": 1, "disagree": 0}, "mean_difference": 1.17, "mean_absolute_difference_as_percent_of_the_mean_size": 71.9, "mean_absolute_difference_in_changes_between_members_as_percent_of_their_mean_size": 54.8}}}]}